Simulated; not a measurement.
{"formula": "Ce2WMoN6", "space_group": "P2_1/c", "property": "band gap", "method": {"name": "HSE06, without phonons or spin–orbit coupling", "program": "dft", "known_error": "In our tests HSE06 closed several narrow gaps, of up to 0.3 eV, and an optical one of 0.75 eV. A zero can also be false where the real crystal has a lower symmetry."}, "notes": ["The calculation keeps the crystal's symmetry, so it could miss a gap that needs orbitals or charges to order, or atoms to pair.", "The remaining notes are on the crystal's structure and ground state.", "r²SCAN leaves the 4f electron of trivalent Ce at the Fermi level, which can make an insulator a metal. A partly filled 4f shell has several states in r²SCAN, and a calculation can end in one that is up to 0.1 eV per atom above the lowest."], "structure": {"cell": {"a": 5.509, "b": 5.599, "c": 9.593, "beta": 125.03}, "sites": [["Ce", "4e", 0.2468, 0.048, 0.7503], ["W", "2a", 0, 0, 0], ["Mo", "2d", 0.5, 0, 0.5], ["N", "4e", 0.1577, 0.2002, 0.4603], ["N", "4e", 0.2606, 0.6984, 0.46], ["N", "4e", 0.326, 0.0177, 0.2492]], "relaxed_in": "r²SCAN", "starting_structure": "a calculated one from the Alexandria database"}, "values": {"band_gap_eV": 0.0, "band_gap_with_spin_orbit_eV": null}, "ground_state": {"method": "r²SCAN", "program": "dft", "energy_above_hull_meV_per_atom": 1, "band_gap_eV": 0.0, "band_gap_with_spin_orbit_eV": 0.0, "magnetic_order": "none"}, "notes_on_the_results": {"notes": ["HSE06 with spin–orbit coupling wasn't run, since so plain a metal would have no gap with it either."]}, "run_times": {"this_property": ["HSE06 single point with band energies (20 atoms, 75 k-points, bands at 11 k-points): 4.4 min on 16 vCPUs (AMD EPYC).", "HSE06 single point (20 atoms, 75 k-points): 5.4 min on 16 vCPUs (Intel Xeon).", "Together these used 2.6 vCPU-hours."]}}